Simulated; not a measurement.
{"formula": "SrCa5Ga6", "space_group": "Cmmm", "property": "plasma frequency and Fermi velocity", "method": {"name": "r²SCAN", "program": "The DFT code and BoltzTraP2 26.3.1", "known_error": "In our tests on 28 metals, its plasma frequencies missed the measured ones by 13% in the median and were mostly too high, most of all in the magnets Fe and FeSn, at 1.7 and 2.6 times the measured."}, "notes": ["BoltzTraP2 interpolated the bands from 2169 irreducible k-points. The sums over the Fermi surface are at 300 K, without spin–orbit coupling. The plasma frequency is Drude's, unscreened. All electrons are taken to have one mean free path λ, which isn't calculated. Correlations that make electrons heavier are left out."], "values": {"plasma_frequency_eV": 5.5, "rms_fermi_velocity_1e5_m_per_s": 8.45, "resistivity_times_mean_free_path_1e-16_ohm_m2": 14.4, "lowest_plasma_frequency_eV": 4.19, "highest_plasma_frequency_eV": 6.14, "resistivity_times_mean_free_path_along_best_axis_1e-16_ohm_m2": 11.6, "resistivity_times_mean_free_path_along_worst_axis_1e-16_ohm_m2": 24.3}, "structure": {"cell": {"a": 5.241, "b": 15.748, "c": 7.296}, "sites": [["Sr", "2a", 0, 0, 0], ["Ca", "2d", 0, 0, 0.5], ["Ca", "4i", 0, 0.3323, 0], ["Ca", "4j", 0, 0.3351, 0.5], ["Ga", "4l", 0, 0.5, 0.2696], ["Ga", "8n", 0, 0.1704, 0.2646]], "relaxed_in": "r²SCAN", "starting_structure": "a calculated one from the Alexandria database"}, "ground_state": {"method": "r²SCAN", "program": "dft", "energy_above_hull_meV_per_atom": 72, "magnetic_order": "none"}, "notes_on_the_results": {"notes": ["The plasma frequency is 6.14 eV along b, 5.97 along a and 4.19 along c, with a root mean square of 5.50. On their own k-mesh, these sums have 0.41 states per eV and atom at the Fermi level.", "The resistivity times λ is 11.6 × 10⁻¹⁶ Ω m² along b, 12.3 along a and 24.3 along c, with a harmonic mean of 14.4."]}, "run_times": {"this_property": ["r²SCAN single point with band energies, 9 runs (12 atoms, 144 k-points): from 14 s (bands at 330 k-points) to 1.7 min (bands at 2,169 k-points) on 16 vCPUs (AMD EPYC), summing to 4.4 min.", "BoltzTraP2, band interpolation and Boltzmann transport, 5 runs (12 atoms): from 7 s (8 bands, 60 irreducible k-points) to 32 s (9 bands, 2,169 irreducible k-points) on 4 vCPUs (AMD EPYC), summing to 70 s.", "Together these used 75 vCPU-minutes."]}}